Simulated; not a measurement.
{"material": "amorphous Sc₁O₀.₉₁N₀.₃₉ on GaN", "family": "amorphous insulators on GaN and silicon carbide", "design": {"channel": "GaN", "host": "Sc", "guest": null, "share": 0.1, "nitrogen": 0.3}, "what": "one cell of amorphous Sc₁O₀.₉₁N₀.₃₉", "formula": "Sc46N18O42", "method": "Quenched from the melt with the learned potential PET-MAD, which also gave the vibrations, and relaxed with its cell in r²SCAN (our DFT code). The gap with vibrations is from one snapshot, so its difference from the gap at rest is noisy. A gap is at Γ. It passes over one filled level for every 20 anions, and up to as many empty ones that are spread over fewer than ten atoms. Our DFT code is version 0.2.0, and VASP is version 6.6.1, in our patched build r10. PET-MAD gives forces in two ways, as the gradient of its energy and by a quicker direct prediction, which needn't agree with it. This cell was quenched with the gradient, and the glasses in the method's own check against measurements with the direct forces. The optical permittivity is from r²SCAN in VASP.", "check_against_measurements": {"summary": "Barriers for holes were compared with 18 photoemission values from three groups, mostly of simple oxides on GaN. A change of insulator within one group's values was 0.63 eV off, against 1.03 eV for predicting no change, but among the metal oxides alone it was hardly better than predicting no change. Barriers for electrons failed the same check (1.6 eV off, no better than no change), and oxynitrides, the interface's own dipole and the other properties are unchecked.", "properties": {"barrier for holes": {"bar": "missed, with an error in a change of 0.63 eV, where 0.5 was allowed and predicting no change gives 1.03", "least_change_taken_as_resolved": "0.65 eV"}}, "failed": {"barrier for electrons": "an error in a change of 1.63 eV, against a bar of 0.50 and 1.60 for predicting no change"}}, "known_limit": "Against 12 measured cases on GaN and SiC, ten of this method's conduction edges were within about 0.8 eV, as often high as low. MgO's was about 3 eV too low, and that of an oxide of Al and Ti 1.5 eV too high. So a change in the barrier for electrons between insulators was no better than predicting none.", "caveats": ["By our own rule, a cell is partly crystallised if its cations' strongest Bragg peak is over half a perfect crystal's. Glassy ones have 0.15 to 0.4 of it, and some lie between.", "The hybrid's gaps of these glasses can miss those of real films by about 2 eV either way. Silica's is 9.9 eV against a measured 8.9 (Afanas'ev and Stesmans, 2000), and MgO's barriers on GaN are 2.3 eV for holes and 0.1 for electrons, against a measured 1.2 and 2.8 (Supardan and colleagues, 2019)."], "quench_ps": 13.8, "partly_crystallised": false, "density_g_cm3": 3.561, "optical_permittivity_zz": 5.017, "gap_ev": {"r2scan": 2.9, "hse06": 3.759, "dielectric_dependent_pbe0": 4.094, "dielectric_dependent_pbe0_with_vibrations": 4.06}, "cations": {"Sc": {"anions_around": 5.391, "median_bond_angstrom": 2.126}}, "largest_force_left_ev_angstrom": 0.042, "structure_from_learned_potential": {"lattice_angstrom": [[11.199, 0.0, 0.0], [0.0, 11.199, 0.0], [0.0, 0.0, 11.199]], "sites_fractional": [["O", 0.1281, 0.3226, 0.4339], ["O", 0.5332, 0.6062, 0.0549], ["O", 0.9948, 0.0198, 0.3914], ["Sc", 0.684, 0.7454, 0.0854], ["N", 0.2528, 0.0488, 0.4974], ["O", 0.0186, 0.6974, 0.148], ["Sc", 0.8466, 0.1325, 0.3795], ["Sc", 0.2223, 0.8428, 0.194], ["Sc", 0.1776, 0.4692, 0.5253], ["O", 0.2819, 0.3307, 0.8802], ["Sc", 0.6025, 0.097, 0.631], ["O", 0.3223, 0.8783, 0.0353], ["N", 0.5094, 0.6842, 0.4245], ["Sc", 0.1418, 0.6129, 0.2915], ["Sc", 0.2734, 0.8305, 0.8718], ["O", 0.4388, 0.1666, 0.6466], ["Sc", 0.7176, 0.9957, 0.1625], ["Sc", 0.1183, 0.1425, 0.4283], ["O", 0.7307, 0.8369, 0.6683], ["O", 0.7278, 0.5211, 0.5073], ["Sc", 0.4345, 0.5694, 0.3013], ["Sc", 0.0452, 0.944, 0.7599], ["Sc", 0.6989, 0.6562, 0.4012], ["Sc", 0.4389, 0.3121, 0.9911], ["N", 0.2846, 0.524, 0.3873], ["N", 0.0959, 0.7976, 0.8805], ["Sc", 0.8135, 0.7438, 0.7911], ["O", 0.3875, 0.1405, 0.9959], ["O", 0.6048, 0.3162, 0.5527], ["N", 0.093, 0.4412, 0.1904], ["Sc", 0.8661, 0.4944, 0.8446], ["O", 0.7157, 0.5883, 0.772], ["O", 0.5318, 0.4127, 0.8392], ["O", 0.1653, 0.6281, 0.6194], ["Sc", 0.9232, 0.1468, 0.9165], ["N", 0.5817, 0.9401, 0.4989], ["Sc", 0.98, 0.3892, 0.3373], ["N", 0.7138, 0.1396, 0.783], ["O", 0.4035, 0.2691, 0.3638], ["Sc", 0.6395, 0.4776, 0.6565], ["N", 0.3389, 0.4409, 0.6143], ["O", 0.0258, 0.5453, 0.4291], ["O", 0.0384, 0.4985, 0.9354], ["Sc", 0.4568, 0.9912, 0.0864], ["Sc", 0.3471, 0.0086, 0.6542], ["Sc", 0.8079, 0.2689, 0.1341], ["Sc", 0.6785, 0.9676, 0.8532], ["N", 0.3061, 0.6238, 0.8763], ["O", 0.8795, 0.9187, 0.8709], ["N", 0.0897, 0.1946, 0.9932], ["Sc", 0.362, 0.4677, 0.7855], ["O", 0.8492, 0.7612, 0.4373], ["Sc", 0.6723, 0.4957, 0.1303], ["Sc", 0.5747, 0.6217, 0.8716], ["O", 0.65, 0.7809, 0.9002], ["O", 0.8538, 0.1007, 0.0827], ["Sc", 0.3653, 0.6398, 0.562], ["Sc", 0.1503, 0.3751, 0.0181], ["N", 0.3497, 0.8215, 0.6027], ["O", 0.2979, 0.6738, 0.195], ["O", 0.7032, 0.6445, 0.2311], ["O", 0.7079, 0.2225, 0.2922], ["Sc", 0.956, 0.8594, 0.3], ["Sc", 0.3522, 0.0906, 0.3399], ["O", 0.8688, 0.2965, 0.4756], ["O", 0.9504, 0.2238, 0.2587], ["O", 0.8498, 0.3096, 0.9531], ["O", 0.7762, 0.3721, 0.7353], ["Sc", 0.189, 0.8719, 0.5021], ["O", 0.5048, 0.0929, 0.2267], ["Sc", 0.9476, 0.5436, 0.1008], ["Sc", 0.1093, 0.6302, 0.8086], ["N", 0.2042, 0.1589, 0.2632], ["Sc", 0.2396, 0.147, 0.8956], ["O", 0.7773, 0.0906, 0.5477], ["O", 0.3529, 0.9174, 0.2833], ["O", 0.5036, 0.6216, 0.693], ["Sc", 0.7086, 0.3686, 0.4162], ["Sc", 0.9769, 0.8334, 0.0214], ["O", 0.5793, 0.4421, 0.2979], ["N", 0.9423, 0.6265, 0.7285], ["Sc", 0.5413, 0.2675, 0.2322], ["N", 0.1216, 0.7888, 0.353], ["Sc", 0.5388, 0.819, 0.6341], ["O", 0.0628, 0.9345, 0.1456], ["O", 0.977, 0.1315, 0.7428], ["O", 0.8221, 0.8528, 0.1213], ["O", 0.527, 0.9635, 0.7422], ["O", 0.5806, 0.8627, 0.1843], ["Sc", 0.2497, 0.3484, 0.2761], ["Sc", 0.6827, 0.292, 0.8776], ["Sc", 0.3527, 0.5893, 0.0495], ["Sc", 0.0604, 0.1175, 0.1592], ["O", 0.8338, 0.4343, 0.2188], ["Sc", 0.8436, 0.216, 0.6581], ["N", 0.6212, 0.3139, 0.0668], ["Sc", 0.7646, 0.9149, 0.5065], ["O", 0.617, 0.0118, 0.0083], ["N", 0.7901, 0.5801, 0.0001], ["O", 0.7833, 0.971, 0.3268], ["Sc", 0.4237, 0.3034, 0.5392], ["Sc", 0.5068, 0.8578, 0.3523], ["O", 0.0389, 0.856, 0.6069], ["Sc", 0.9915, 0.6814, 0.557], ["N", 0.3457, 0.4072, 0.1162], ["N", 0.2248, 0.9979, 0.7904]]}, "structure_after_r2scan": {"lattice_angstrom": [[11.095, 0.147, 0.17], [0.147, 11.424, 0.232], [0.17, 0.232, 11.016]], "sites_fractional": [["O", 0.1319, 0.3224, 0.4459], ["O", 0.5219, 0.5954, 0.0584], ["O", 0.0043, 0.0316, 0.3672], ["Sc", 0.6867, 0.7526, 0.0882], ["N", 0.2519, 0.0292, 0.4877], ["O", 0.0248, 0.6938, 0.1445], ["Sc", 0.8473, 0.1364, 0.3808], ["Sc", 0.226, 0.8404, 0.1848], ["Sc", 0.1824, 0.4748, 0.5214], ["O", 0.2826, 0.3159, 0.8752], ["Sc", 0.596, 0.1052, 0.6317], ["O", 0.3275, 0.8743, 0.021], ["N", 0.495, 0.6899, 0.429], ["Sc", 0.1398, 0.6141, 0.2873], ["Sc", 0.2762, 0.8317, 0.8544], ["O", 0.4273, 0.1709, 0.6237], ["Sc", 0.7101, 0.9989, 0.1704], ["Sc", 0.12, 0.143, 0.4359], ["O", 0.7311, 0.8391, 0.6776], ["O", 0.7249, 0.528, 0.4998], ["Sc", 0.4389, 0.5796, 0.2994], ["Sc", 0.036, 0.944, 0.7576], ["Sc", 0.6923, 0.6706, 0.4028], ["Sc", 0.4394, 0.2995, 0.9907], ["N", 0.2858, 0.5098, 0.3719], ["N", 0.097, 0.7946, 0.8735], ["Sc", 0.813, 0.7363, 0.7994], ["O", 0.3902, 0.1312, 0.0009], ["O", 0.6086, 0.3235, 0.5538], ["N", 0.0921, 0.4448, 0.1912], ["Sc", 0.8715, 0.4904, 0.843], ["O", 0.7196, 0.5808, 0.7782], ["O", 0.5343, 0.4067, 0.8361], ["O", 0.1703, 0.6443, 0.6024], ["Sc", 0.933, 0.1551, 0.9244], ["N", 0.5786, 0.9364, 0.5022], ["Sc", 0.9834, 0.3894, 0.3426], ["N", 0.7031, 0.1452, 0.7839], ["O", 0.4036, 0.261, 0.3604], ["Sc", 0.6438, 0.4793, 0.6588], ["N", 0.3451, 0.454, 0.6139], ["O", 0.0255, 0.5449, 0.4306], ["O", 0.0436, 0.4966, 0.9331], ["Sc", 0.4556, 0.981, 0.088], ["Sc", 0.3425, 0.012, 0.6487], ["Sc", 0.8123, 0.2733, 0.1367], ["Sc", 0.6847, 0.9662, 0.8483], ["N", 0.3083, 0.6133, 0.8671], ["O", 0.8735, 0.9057, 0.873], ["N", 0.0927, 0.192, 0.0003], ["Sc", 0.3623, 0.4549, 0.7896], ["O", 0.8457, 0.7652, 0.4357], ["Sc", 0.6705, 0.4982, 0.1304], ["Sc", 0.5715, 0.6205, 0.8752], ["O", 0.6401, 0.776, 0.8991], ["O", 0.8488, 0.1046, 0.0876], ["Sc", 0.3697, 0.6475, 0.5843], ["Sc", 0.1527, 0.3674, 0.0185], ["N", 0.3471, 0.824, 0.6375], ["O", 0.2989, 0.6736, 0.1912], ["O", 0.6826, 0.6392, 0.2345], ["O", 0.7096, 0.2274, 0.2984], ["Sc", 0.955, 0.867, 0.2977], ["Sc", 0.3531, 0.0907, 0.3334], ["O", 0.8684, 0.2938, 0.476], ["O", 0.9517, 0.2336, 0.2555], ["O", 0.8564, 0.315, 0.9531], ["O", 0.7842, 0.3726, 0.7327], ["Sc", 0.1857, 0.8581, 0.5105], ["O", 0.5214, 0.0875, 0.2238], ["Sc", 0.9525, 0.5452, 0.0997], ["Sc", 0.1144, 0.6326, 0.8035], ["N", 0.2043, 0.1667, 0.2663], ["Sc", 0.2424, 0.1382, 0.8997], ["O", 0.7754, 0.088, 0.5511], ["O", 0.3527, 0.9278, 0.2591], ["O", 0.5178, 0.6293, 0.6934], ["Sc", 0.712, 0.3806, 0.4076], ["Sc", 0.9795, 0.8306, 0.0228], ["O", 0.5682, 0.4369, 0.298], ["N", 0.9459, 0.6247, 0.7254], ["Sc", 0.547, 0.2627, 0.2356], ["N", 0.1201, 0.7862, 0.3557], ["Sc", 0.5402, 0.8252, 0.6522], ["O", 0.0658, 0.9322, 0.1388], ["O", 0.9707, 0.1275, 0.7451], ["O", 0.8253, 0.8502, 0.1337], ["O", 0.5253, 0.9746, 0.7448], ["O", 0.5845, 0.857, 0.203], ["Sc", 0.2527, 0.3516, 0.2757], ["Sc", 0.6861, 0.2943, 0.8784], ["Sc", 0.3425, 0.5786, 0.0468], ["Sc", 0.0617, 0.1118, 0.1744], ["O", 0.8283, 0.4367, 0.2276], ["Sc", 0.8389, 0.2147, 0.6565], ["N", 0.6236, 0.3148, 0.067], ["Sc", 0.7624, 0.9172, 0.5104], ["O", 0.6228, 0.9874, 0.0111], ["N", 0.7935, 0.59, 0.0033], ["O", 0.7895, 0.978, 0.3316], ["Sc", 0.4303, 0.319, 0.5273], ["Sc", 0.4933, 0.8617, 0.3621], ["O", 0.0253, 0.8625, 0.6019], ["Sc", 0.9889, 0.6837, 0.5477], ["N", 0.3347, 0.3976, 0.1009], ["N", 0.2153, 0.0024, 0.7878]]}, "run_times": ["r²SCAN and HSE06 on the channel's crystal in our DFT code (4 atoms): 11 s on 16 vCPUs (Intel Xeon).", "melt and quench of the insulator on the channel with PET-MAD, 10 runs (291 atoms): 868 to 1,673 s each on 16 vCPUs (AMD EPYC, Intel Xeon).", "r²SCAN relaxation of the stack in our DFT code, 10 runs (381 atoms): 395 to 1,071 s each on 16 vCPUs (AMD EPYC).", "melt, quench and vibrations of the glass with PET-MAD, on its energy's gradient, 6 runs (106 atoms): 2,979 to 3,150 s each on 4 vCPUs (AMD EPYC).", "r²SCAN relaxation of the glass in our DFT code, 6 runs (106 atoms): 64 to 254 s each on 16 vCPUs (AMD EPYC, Intel Xeon).", "levels of the glass in our DFT code, once with HSE06 and twice with dielectric-dependent PBE0, 6 runs (106 atoms): 307 to 524 s each on 16 vCPUs (AMD EPYC, Intel Xeon)."]}